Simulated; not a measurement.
{"series": "infrared bands: dissociative adsorption, as the reaction changes (crystal: Si; face: (110); cover of the other sites: H; at two bonded surface atoms (bare Si and bare Si))", "what_changes": "the reaction", "about": "These values are gathered from the members' own records, and the series may have further members that aren't given here. A pair of members is compared in the methods that have both. The methods disagree on it if two put it in opposite orders, each by more than any stated margin, and it's otherwise too close to tell if one is within that margin. Signs are counted likewise. A percentage is null where the mean size is within the margin. Agreement between methods doesn't show that they're right.", "quantities": [{"quantity": "the harmonic wavenumber of the mean M–H stretch of MH₂, after the step, in cm⁻¹", "methods_and_checks": ["Plane-wave PAW DFT on slabs in VASP 6.6.1, with each method's force constants at its own minimum, for the atoms around the named group alone. In the quantity's name, M stands for an added group's central atom, A for one of the face's own atoms other than C, N, O or a chalcogen, and Hal for a halogen. A mean is over r²SCAN+rVV10's modes of that motion, by our code's assignment, whatever their phase or intensity, so neither it nor a highest mode need be where a member's band peaks. The other methods' modes are matched to those. Anharmonicity, which these values lack, lowers a stretch of H by about 4%, or more if it's hydrogen-bonded. Against 31 measured bands of groups on semiconductors, r²SCAN+rVV10's wavenumbers (with anharmonicity for stretches of H, and otherwise harmonic) are a median 0.6% off, or 12 cm⁻¹, with 12 too high. 30 are within 6%, and the worst is 7% off. Of 23 differences of 20 cm⁻¹ or more between like bands, 23 have the right sign, and their median error is 30%. That passed our marks, which were a median of 2.5%, nine in ten within 6%, four signs in five, and differences to 50%."], "members": [{"member": "AsH₃(g) → AsH₂* + H*", "note": "Here it's the mean As–H stretch of AsH₂ on Si.", "r²SCAN+rVV10": 2187.0, "rev-vdW-DF2": 2104.0, "PBEsol": 2106.0}, {"member": "BH₃(g) → BH₂* + H*", "note": "Here it's the mean B–H stretch of BH₂ on Si.", "r²SCAN+rVV10": 2614.0, "rev-vdW-DF2": 2554.0}, {"member": "Ge₂H₆(g) → Ge₂H₅* + H*", "note": "Here it's the mean Ge–H stretch of GeH₂ on Ge and Si.", "r²SCAN+rVV10": 2117.0, "rev-vdW-DF2": 2038.0, "PBEsol": 2051.0}, {"member": "PH₃(g) → PH₂* + H*", "note": "Here it's the mean P–H stretch of PH₂ on Si.", "r²SCAN+rVV10": 2392.0, "rev-vdW-DF2": 2302.0, "PBEsol": 2285.0}, {"member": "SbH₃(g) → SbH₂* + H*", "note": "Here it's the mean Sb–H stretch of SbH₂ on Si.", "r²SCAN+rVV10": 1928.0, "rev-vdW-DF2": 1835.0, "PBEsol": 1864.0}, {"member": "SiH₂Cl₂(g) → SiH₂Cl* + Cl*", "note": "Here it's the mean Si–H stretch of SiH₂ on Cl and Si.", "r²SCAN+rVV10": 2230.0, "rev-vdW-DF2": 2158.0, "PBEsol": 2147.0}, {"member": "SiH₃CH₃(g) → SiH₂CH₃* + H*", "note": "Here it's the mean Si–H stretch of SiH₂ on C and Si.", "r²SCAN+rVV10": 2202.0, "rev-vdW-DF2": 2134.0, "PBEsol": 2128.0}, {"member": "Si₂H₆(g) → Si₂H₅* + H*", "note": "Here it's the mean Si–H stretch of SiH₂ on two Si.", "r²SCAN+rVV10": 2168.0, "rev-vdW-DF2": 2095.0, "PBEsol": 2099.0}], "agreement": {"margin": 10.0, "all methods": {"on_each_member's_sign": {"agree": 8, "disagree": 0}, "on_each_pair's_order": {"agree": 27, "disagree": 0, "too_close_to_tell": 1}}, "rev-vdW-DF2 against r²SCAN+rVV10": {"on_each_member's_sign": {"agree": 8, "disagree": 0}, "on_each_pair's_order": {"agree": 27, "disagree": 0, "too_close_to_tell": 1}, "mean_difference": -77.2, "mean_absolute_difference_as_percent_of_the_mean_size": 3.5, "mean_absolute_difference_in_changes_between_members_as_percent_of_their_mean_size": 6.0}, "PBEsol against r²SCAN+rVV10": {"on_each_member's_sign": {"agree": 7, "disagree": 0}, "on_each_pair's_order": {"agree": 20, "disagree": 0, "too_close_to_tell": 1}, "mean_difference": -77.7, "mean_absolute_difference_as_percent_of_the_mean_size": 3.6, "mean_absolute_difference_in_changes_between_members_as_percent_of_their_mean_size": 10.6}}}, {"quantity": "the harmonic wavenumber of the mean scissor of MH₂, after the step, in cm⁻¹", "methods_and_checks": ["Plane-wave PAW DFT on slabs in VASP 6.6.1, with each method's force constants at its own minimum, for the atoms around the named group alone. In the quantity's name, M stands for an added group's central atom, A for one of the face's own atoms other than C, N, O or a chalcogen, and Hal for a halogen. A mean is over r²SCAN+rVV10's modes of that motion, by our code's assignment, whatever their phase or intensity, so neither it nor a highest mode need be where a member's band peaks. The other methods' modes are matched to those. Anharmonicity, which these values lack, lowers a stretch of H by about 4%, or more if it's hydrogen-bonded. Against 31 measured bands of groups on semiconductors, r²SCAN+rVV10's wavenumbers (with anharmonicity for stretches of H, and otherwise harmonic) are a median 0.6% off, or 12 cm⁻¹, with 12 too high. 30 are within 6%, and the worst is 7% off. Of 23 differences of 20 cm⁻¹ or more between like bands, 23 have the right sign, and their median error is 30%. That passed our marks, which were a median of 2.5%, nine in ten within 6%, four signs in five, and differences to 50%."], "members": [{"member": "AsH₃(g) → AsH₂* + H*", "note": "Here it's the mean scissor of AsH₂ on Si.", "r²SCAN+rVV10": 972.0, "rev-vdW-DF2": 941.0, "PBEsol": 917.0}, {"member": "BH₃(g) → BH₂* + H*", "note": "Here it's the mean scissor of BH₂ on Si.", "r²SCAN+rVV10": 1128.0, "rev-vdW-DF2": 1097.0}, {"member": "Ge₂H₆(g) → Ge₂H₅* + H*", "note": "Here it's the mean scissor of GeH₂ on Ge and Si.", "r²SCAN+rVV10": 850.0, "rev-vdW-DF2": 820.0, "PBEsol": 808.0}, {"member": "PH₃(g) → PH₂* + H*", "note": "Here it's the mean scissor of PH₂ on Si.", "r²SCAN+rVV10": 1073.0, "rev-vdW-DF2": 1045.0, "PBEsol": 1017.0}, {"member": "SbH₃(g) → SbH₂* + H*", "note": "Here it's the mean scissor of SbH₂ on Si.", "r²SCAN+rVV10": 814.0, "rev-vdW-DF2": 779.0, "PBEsol": 767.0}, {"member": "SiH₂Cl₂(g) → SiH₂Cl* + Cl*", "note": "Here it's the mean scissor of SiH₂ on Cl and Si.", "r²SCAN+rVV10": 920.0, "rev-vdW-DF2": 884.0, "PBEsol": 861.0}, {"member": "SiH₃CH₃(g) → SiH₂CH₃* + H*", "note": "Here it's the mean scissor of SiH₂ on C and Si.", "r²SCAN+rVV10": 934.0, "rev-vdW-DF2": 901.0, "PBEsol": 878.0}, {"member": "Si₂H₆(g) → Si₂H₅* + H*", "note": "Here it's the mean scissor of SiH₂ on two Si.", "r²SCAN+rVV10": 909.0, "rev-vdW-DF2": 878.0, "PBEsol": 855.0}], "agreement": {"margin": 10.0, "all methods": {"on_each_member's_sign": {"agree": 8, "disagree": 0}, "on_each_pair's_order": {"agree": 27, "disagree": 0, "too_close_to_tell": 1}}, "rev-vdW-DF2 against r²SCAN+rVV10": {"on_each_member's_sign": {"agree": 8, "disagree": 0}, "on_each_pair's_order": {"agree": 27, "disagree": 0, "too_close_to_tell": 1}, "mean_difference": -31.9, "mean_absolute_difference_as_percent_of_the_mean_size": 3.4, "mean_absolute_difference_in_changes_between_members_as_percent_of_their_mean_size": 2.5}, "PBEsol against r²SCAN+rVV10": {"on_each_member's_sign": {"agree": 7, "disagree": 0}, "on_each_pair's_order": {"agree": 20, "disagree": 0, "too_close_to_tell": 1}, "mean_difference": -52.7, "mean_absolute_difference_as_percent_of_the_mean_size": 5.7, "mean_absolute_difference_in_changes_between_members_as_percent_of_their_mean_size": 6.8}}}, {"quantity": "the harmonic wavenumber of the highest heavy-atom stretch of Hal on M, after the step, in cm⁻¹", "methods_and_checks": ["Plane-wave PAW DFT on slabs in VASP 6.6.1, with each method's force constants at its own minimum, for the atoms around the named group alone. In the quantity's name, M stands for an added group's central atom, A for one of the face's own atoms other than C, N, O or a chalcogen, and Hal for a halogen. A mean is over r²SCAN+rVV10's modes of that motion, by our code's assignment, whatever their phase or intensity, so neither it nor a highest mode need be where a member's band peaks. The other methods' modes are matched to those. Anharmonicity, which these values lack, lowers a stretch of H by about 4%, or more if it's hydrogen-bonded. Against 31 measured bands of groups on semiconductors, r²SCAN+rVV10's wavenumbers (with anharmonicity for stretches of H, and otherwise harmonic) are a median 0.6% off, or 12 cm⁻¹, with 12 too high. 30 are within 6%, and the worst is 7% off. Of 23 differences of 20 cm⁻¹ or more between like bands, 23 have the right sign, and their median error is 30%. That passed our marks, which were a median of 2.5%, nine in ten within 6%, four signs in five, and differences to 50%."], "members": [{"member": "BCl₃(g) → BCl₂* + Cl*", "note": "Here it's the highest heavy-atom stretch of Cl on B.", "r²SCAN+rVV10": 878.0, "rev-vdW-DF2": 859.0, "PBEsol": 885.0}, {"member": "GeCl₄(g) → GeCl₃* + Cl*", "note": "Here it's the highest heavy-atom stretch of Cl on Ge.", "r²SCAN+rVV10": 413.0, "rev-vdW-DF2": 393.0, "PBEsol": 403.0}, {"member": "SiCl₄(g) → SiCl₃* + Cl*", "note": "Here it's the highest heavy-atom stretch of Cl on Si.", "r²SCAN+rVV10": 567.0, "rev-vdW-DF2": 543.0, "PBEsol": 558.0}, {"member": "SiHCl₃(g) → SiCl₃* + H*", "note": "Here it's the highest heavy-atom stretch of Cl on Si.", "r²SCAN+rVV10": 560.0, "rev-vdW-DF2": 538.0, "PBEsol": 552.0}, {"member": "SiHCl₃(g) → SiHCl₂* + Cl*", "note": "Here it's the highest heavy-atom stretch of Cl on Si.", "r²SCAN+rVV10": 561.0, "rev-vdW-DF2": 537.0, "PBEsol": 552.0}, {"member": "SiH₂Cl₂(g) → SiHCl₂* + H*", "note": "Here it's the highest heavy-atom stretch of Cl on Si.", "r²SCAN+rVV10": 554.0, "rev-vdW-DF2": 529.0, "PBEsol": 544.0}, {"member": "SiH₂Cl₂(g) → SiH₂Cl* + Cl*", "note": "Here it's the highest heavy-atom stretch of Cl on Si.", "r²SCAN+rVV10": 544.0, "rev-vdW-DF2": 521.0, "PBEsol": 533.0}], "agreement": {"margin": 10.0, "all methods": {"on_each_member's_sign": {"agree": 7, "disagree": 0}, "on_each_pair's_order": {"agree": 15, "disagree": 0, "too_close_to_tell": 6}}, "rev-vdW-DF2 against r²SCAN+rVV10": {"on_each_member's_sign": {"agree": 7, "disagree": 0}, "on_each_pair's_order": {"agree": 15, "disagree": 0, "too_close_to_tell": 6}, "mean_difference": -22.4, "mean_absolute_difference_as_percent_of_the_mean_size": 3.9, "mean_absolute_difference_in_changes_between_members_as_percent_of_their_mean_size": 1.9}, "PBEsol against r²SCAN+rVV10": {"on_each_member's_sign": {"agree": 7, "disagree": 0}, "on_each_pair's_order": {"agree": 15, "disagree": 0, "too_close_to_tell": 6}, "mean_difference": -7.14, "mean_absolute_difference_as_percent_of_the_mean_size": 1.6, "mean_absolute_difference_in_changes_between_members_as_percent_of_their_mean_size": 4.1}}}, {"quantity": "the harmonic wavenumber of the highest heavy-atom stretch of Hal on A, after the step, in cm⁻¹", "methods_and_checks": ["Plane-wave PAW DFT on slabs in VASP 6.6.1, with each method's force constants at its own minimum, for the atoms around the named group alone. In the quantity's name, M stands for an added group's central atom, A for one of the face's own atoms other than C, N, O or a chalcogen, and Hal for a halogen. A mean is over r²SCAN+rVV10's modes of that motion, by our code's assignment, whatever their phase or intensity, so neither it nor a highest mode need be where a member's band peaks. The other methods' modes are matched to those. Anharmonicity, which these values lack, lowers a stretch of H by about 4%, or more if it's hydrogen-bonded. Against 31 measured bands of groups on semiconductors, r²SCAN+rVV10's wavenumbers (with anharmonicity for stretches of H, and otherwise harmonic) are a median 0.6% off, or 12 cm⁻¹, with 12 too high. 30 are within 6%, and the worst is 7% off. Of 23 differences of 20 cm⁻¹ or more between like bands, 23 have the right sign, and their median error is 30%. That passed our marks, which were a median of 2.5%, nine in ten within 6%, four signs in five, and differences to 50%."], "members": [{"member": "BCl₃(g) → BCl₂* + Cl*", "note": "Here it's the highest heavy-atom stretch of Cl on Si.", "r²SCAN+rVV10": 510.0, "rev-vdW-DF2": 490.0, "PBEsol": 501.0}, {"member": "GaCl₃(g) → GaCl₂* + Cl*", "note": "Here it's the highest heavy-atom stretch of Cl on Si.", "r²SCAN+rVV10": 511.0, "rev-vdW-DF2": 492.0, "PBEsol": 504.0}, {"member": "GeCl₄(g) → GeCl₃* + Cl*", "note": "Here it's the highest heavy-atom stretch of Cl on Si.", "r²SCAN+rVV10": 522.0, "rev-vdW-DF2": 501.0, "PBEsol": 513.0}, {"member": "SiCl₄(g) → SiCl₃* + Cl*", "note": "Here it's the highest heavy-atom stretch of Cl on Si.", "r²SCAN+rVV10": 510.0, "rev-vdW-DF2": 491.0, "PBEsol": 502.0}, {"member": "SiHCl₃(g) → SiHCl₂* + Cl*", "note": "Here it's the highest heavy-atom stretch of Cl on Si.", "r²SCAN+rVV10": 515.0, "rev-vdW-DF2": 495.0, "PBEsol": 506.0}, {"member": "SiH₂Cl₂(g) → SiH₂Cl* + Cl*", "note": "Here it's the highest heavy-atom stretch of Cl on Si.", "r²SCAN+rVV10": 522.0, "rev-vdW-DF2": 502.0, "PBEsol": 511.0}, {"member": "SiH₃Cl(g) → SiH₃* + Cl*", "note": "Here it's the highest heavy-atom stretch of Cl on Si.", "r²SCAN+rVV10": 498.0, "rev-vdW-DF2": 476.0, "PBEsol": 484.0}, {"member": "SnCl₄(g) → SnCl₃* + Cl*", "note": "Here it's the highest heavy-atom stretch of Cl on Si.", "r²SCAN+rVV10": 524.0, "rev-vdW-DF2": 502.0, "PBEsol": 515.0}], "agreement": {"margin": 10.0, "all methods": {"on_each_member's_sign": {"agree": 8, "disagree": 0}, "on_each_pair's_order": {"agree": 10, "disagree": 0, "too_close_to_tell": 18}}, "rev-vdW-DF2 against r²SCAN+rVV10": {"on_each_member's_sign": {"agree": 8, "disagree": 0}, "on_each_pair's_order": {"agree": 12, "disagree": 0, "too_close_to_tell": 16}, "mean_difference": -20.4, "mean_absolute_difference_as_percent_of_the_mean_size": 4.0, "mean_absolute_difference_in_changes_between_members_as_percent_of_their_mean_size": 13.8}, "PBEsol against r²SCAN+rVV10": {"on_each_member's_sign": {"agree": 8, "disagree": 0}, "on_each_pair's_order": {"agree": 12, "disagree": 0, "too_close_to_tell": 16}, "mean_difference": -9.5, "mean_absolute_difference_as_percent_of_the_mean_size": 1.8, "mean_absolute_difference_in_changes_between_members_as_percent_of_their_mean_size": 22.7}}}, {"quantity": "the harmonic wavenumber of the highest heavy-atom stretch of MH₂, after the step, in cm⁻¹", "methods_and_checks": ["Plane-wave PAW DFT on slabs in VASP 6.6.1, with each method's force constants at its own minimum, for the atoms around the named group alone. In the quantity's name, M stands for an added group's central atom, A for one of the face's own atoms other than C, N, O or a chalcogen, and Hal for a halogen. A mean is over r²SCAN+rVV10's modes of that motion, by our code's assignment, whatever their phase or intensity, so neither it nor a highest mode need be where a member's band peaks. The other methods' modes are matched to those. Anharmonicity, which these values lack, lowers a stretch of H by about 4%, or more if it's hydrogen-bonded. Against 31 measured bands of groups on semiconductors, r²SCAN+rVV10's wavenumbers (with anharmonicity for stretches of H, and otherwise harmonic) are a median 0.6% off, or 12 cm⁻¹, with 12 too high. 30 are within 6%, and the worst is 7% off. Of 23 differences of 20 cm⁻¹ or more between like bands, 23 have the right sign, and their median error is 30%. That passed our marks, which were a median of 2.5%, nine in ten within 6%, four signs in five, and differences to 50%."], "members": [{"member": "BH₃(g) → BH₂* + H*", "note": "Here it's the highest heavy-atom stretch of BH₂ on Si.", "r²SCAN+rVV10": 674.0, "rev-vdW-DF2": 659.0}, {"member": "PH₃(g) → PH₂* + H*", "note": "Here it's the highest heavy-atom stretch of PH₂ on Si.", "r²SCAN+rVV10": 455.0, "rev-vdW-DF2": 437.0, "PBEsol": 451.0}], "agreement": {"margin": 10.0, "all methods": {"on_each_member's_sign": {"agree": 2, "disagree": 0}, "on_each_pair's_order": {"agree": 1, "disagree": 0}}, "rev-vdW-DF2 against r²SCAN+rVV10": {"on_each_member's_sign": {"agree": 2, "disagree": 0}, "on_each_pair's_order": {"agree": 1, "disagree": 0}, "mean_difference": -16.5, "mean_absolute_difference_as_percent_of_the_mean_size": 2.9, "mean_absolute_difference_in_changes_between_members_as_percent_of_their_mean_size": 1.4}}}, {"quantity": "the harmonic wavenumber of the mean C–H stretch of CH₃ on M, after the step, in cm⁻¹", "methods_and_checks": ["Plane-wave PAW DFT on slabs in VASP 6.6.1, with each method's force constants at its own minimum, for the atoms around the named group alone. In the quantity's name, M stands for an added group's central atom, A for one of the face's own atoms other than C, N, O or a chalcogen, and Hal for a halogen. A mean is over r²SCAN+rVV10's modes of that motion, by our code's assignment, whatever their phase or intensity, so neither it nor a highest mode need be where a member's band peaks. The other methods' modes are matched to those. Anharmonicity, which these values lack, lowers a stretch of H by about 4%, or more if it's hydrogen-bonded. Against 31 measured bands of groups on semiconductors, r²SCAN+rVV10's wavenumbers (with anharmonicity for stretches of H, and otherwise harmonic) are a median 0.6% off, or 12 cm⁻¹, with 12 too high. 30 are within 6%, and the worst is 7% off. Of 23 differences of 20 cm⁻¹ or more between like bands, 23 have the right sign, and their median error is 30%. That passed our marks, which were a median of 2.5%, nine in ten within 6%, four signs in five, and differences to 50%."], "members": [{"member": "Ga(CH₃)₃(g) → Ga(CH₃)₂* + CH₃*", "note": "Here it's the mean C–H stretch of CH₃ on Ga.", "r²SCAN+rVV10": 3073.0, "rev-vdW-DF2": 2993.0, "PBEsol": 3008.0}, {"member": "SiH₃CH₃(g) → SiH₂CH₃* + H*", "note": "Here it's the mean C–H stretch of CH₃ on Si.", "r²SCAN+rVV10": 3080.0, "rev-vdW-DF2": 2990.0, "PBEsol": 3015.0}], "agreement": {"margin": 10.0, "all methods": {"on_each_member's_sign": {"agree": 2, "disagree": 0}, "on_each_pair's_order": {"agree": 0, "disagree": 0, "too_close_to_tell": 1}}, "rev-vdW-DF2 against r²SCAN+rVV10": {"on_each_member's_sign": {"agree": 2, "disagree": 0}, "on_each_pair's_order": {"agree": 0, "disagree": 0, "too_close_to_tell": 1}, "mean_difference": -85.0, "mean_absolute_difference_as_percent_of_the_mean_size": 2.8, "mean_absolute_difference_in_changes_between_members_as_percent_of_their_mean_size": null}, "PBEsol against r²SCAN+rVV10": {"on_each_member's_sign": {"agree": 2, "disagree": 0}, "on_each_pair's_order": {"agree": 0, "disagree": 0, "too_close_to_tell": 1}, "mean_difference": -65.0, "mean_absolute_difference_as_percent_of_the_mean_size": 2.1, "mean_absolute_difference_in_changes_between_members_as_percent_of_their_mean_size": null}}}, {"quantity": "the harmonic wavenumber of the mean C–H stretch of CH₃ on A, after the step, in cm⁻¹", "methods_and_checks": ["Plane-wave PAW DFT on slabs in VASP 6.6.1, with each method's force constants at its own minimum, for the atoms around the named group alone. In the quantity's name, M stands for an added group's central atom, A for one of the face's own atoms other than C, N, O or a chalcogen, and Hal for a halogen. A mean is over r²SCAN+rVV10's modes of that motion, by our code's assignment, whatever their phase or intensity, so neither it nor a highest mode need be where a member's band peaks. The other methods' modes are matched to those. Anharmonicity, which these values lack, lowers a stretch of H by about 4%, or more if it's hydrogen-bonded. Against 31 measured bands of groups on semiconductors, r²SCAN+rVV10's wavenumbers (with anharmonicity for stretches of H, and otherwise harmonic) are a median 0.6% off, or 12 cm⁻¹, with 12 too high. 30 are within 6%, and the worst is 7% off. Of 23 differences of 20 cm⁻¹ or more between like bands, 23 have the right sign, and their median error is 30%. That passed our marks, which were a median of 2.5%, nine in ten within 6%, four signs in five, and differences to 50%."], "members": [{"member": "Ga(CH₃)₃(g) → Ga(CH₃)₂* + CH₃*", "note": "Here it's the mean C–H stretch of CH₃ on Si.", "r²SCAN+rVV10": 3066.0, "rev-vdW-DF2": 2985.0, "PBEsol": 2996.0}, {"member": "SiH₃CH₃(g) → SiH₃* + CH₃*", "note": "Here it's the mean C–H stretch of CH₃ on Si.", "r²SCAN+rVV10": 3078.0, "rev-vdW-DF2": 2990.0, "PBEsol": 3003.0}], "agreement": {"margin": 10.0, "all methods": {"on_each_member's_sign": {"agree": 2, "disagree": 0}, "on_each_pair's_order": {"agree": 0, "disagree": 0, "too_close_to_tell": 1}}, "rev-vdW-DF2 against r²SCAN+rVV10": {"on_each_member's_sign": {"agree": 2, "disagree": 0}, "on_each_pair's_order": {"agree": 0, "disagree": 0, "too_close_to_tell": 1}, "mean_difference": -84.5, "mean_absolute_difference_as_percent_of_the_mean_size": 2.8, "mean_absolute_difference_in_changes_between_members_as_percent_of_their_mean_size": 58.3}, "PBEsol against r²SCAN+rVV10": {"on_each_member's_sign": {"agree": 2, "disagree": 0}, "on_each_pair's_order": {"agree": 0, "disagree": 0, "too_close_to_tell": 1}, "mean_difference": -72.5, "mean_absolute_difference_as_percent_of_the_mean_size": 2.4, "mean_absolute_difference_in_changes_between_members_as_percent_of_their_mean_size": 41.7}}}, {"quantity": "the harmonic wavenumber of the highest heavy-atom stretch of CH₃ on A, after the step, in cm⁻¹", "methods_and_checks": ["Plane-wave PAW DFT on slabs in VASP 6.6.1, with each method's force constants at its own minimum, for the atoms around the named group alone. In the quantity's name, M stands for an added group's central atom, A for one of the face's own atoms other than C, N, O or a chalcogen, and Hal for a halogen. A mean is over r²SCAN+rVV10's modes of that motion, by our code's assignment, whatever their phase or intensity, so neither it nor a highest mode need be where a member's band peaks. The other methods' modes are matched to those. Anharmonicity, which these values lack, lowers a stretch of H by about 4%, or more if it's hydrogen-bonded. Against 31 measured bands of groups on semiconductors, r²SCAN+rVV10's wavenumbers (with anharmonicity for stretches of H, and otherwise harmonic) are a median 0.6% off, or 12 cm⁻¹, with 12 too high. 30 are within 6%, and the worst is 7% off. Of 23 differences of 20 cm⁻¹ or more between like bands, 23 have the right sign, and their median error is 30%. That passed our marks, which were a median of 2.5%, nine in ten within 6%, four signs in five, and differences to 50%."], "members": [{"member": "Ga(CH₃)₃(g) → Ga(CH₃)₂* + CH₃*", "note": "Here it's the highest heavy-atom stretch of CH₃ on Si.", "r²SCAN+rVV10": 679.0, "rev-vdW-DF2": 660.0, "PBEsol": 667.0}, {"member": "SiH₃CH₃(g) → SiH₃* + CH₃*", "note": "Here it's the highest heavy-atom stretch of CH₃ on Si.", "r²SCAN+rVV10": 684.0, "rev-vdW-DF2": 663.0, "PBEsol": 676.0}], "agreement": {"margin": 10.0, "all methods": {"on_each_member's_sign": {"agree": 2, "disagree": 0}, "on_each_pair's_order": {"agree": 0, "disagree": 0, "too_close_to_tell": 1}}, "rev-vdW-DF2 against r²SCAN+rVV10": {"on_each_member's_sign": {"agree": 2, "disagree": 0}, "on_each_pair's_order": {"agree": 0, "disagree": 0, "too_close_to_tell": 1}, "mean_difference": -20.0, "mean_absolute_difference_as_percent_of_the_mean_size": 2.9, "mean_absolute_difference_in_changes_between_members_as_percent_of_their_mean_size": null}, "PBEsol against r²SCAN+rVV10": {"on_each_member's_sign": {"agree": 2, "disagree": 0}, "on_each_pair's_order": {"agree": 0, "disagree": 0, "too_close_to_tell": 1}, "mean_difference": -10.0, "mean_absolute_difference_as_percent_of_the_mean_size": 1.5, "mean_absolute_difference_in_changes_between_members_as_percent_of_their_mean_size": null}}}, {"quantity": "the harmonic wavenumber of the mean umbrella of CH₃ on A, after the step, in cm⁻¹", "methods_and_checks": ["Plane-wave PAW DFT on slabs in VASP 6.6.1, with each method's force constants at its own minimum, for the atoms around the named group alone. In the quantity's name, M stands for an added group's central atom, A for one of the face's own atoms other than C, N, O or a chalcogen, and Hal for a halogen. A mean is over r²SCAN+rVV10's modes of that motion, by our code's assignment, whatever their phase or intensity, so neither it nor a highest mode need be where a member's band peaks. The other methods' modes are matched to those. Anharmonicity, which these values lack, lowers a stretch of H by about 4%, or more if it's hydrogen-bonded. Against 31 measured bands of groups on semiconductors, r²SCAN+rVV10's wavenumbers (with anharmonicity for stretches of H, and otherwise harmonic) are a median 0.6% off, or 12 cm⁻¹, with 12 too high. 30 are within 6%, and the worst is 7% off. Of 23 differences of 20 cm⁻¹ or more between like bands, 23 have the right sign, and their median error is 30%. That passed our marks, which were a median of 2.5%, nine in ten within 6%, four signs in five, and differences to 50%."], "members": [{"member": "Ga(CH₃)₃(g) → Ga(CH₃)₂* + CH₃*", "note": "Here it's the mean umbrella of CH₃ on Si.", "r²SCAN+rVV10": 1244.0, "rev-vdW-DF2": 1216.0, "PBEsol": 1188.0}, {"member": "SiH₃CH₃(g) → SiH₃* + CH₃*", "note": "Here it's the mean umbrella of CH₃ on Si.", "r²SCAN+rVV10": 1249.0, "rev-vdW-DF2": 1219.0, "PBEsol": 1190.0}], "agreement": {"margin": 10.0, "all methods": {"on_each_member's_sign": {"agree": 2, "disagree": 0}, "on_each_pair's_order": {"agree": 0, "disagree": 0, "too_close_to_tell": 1}}, "rev-vdW-DF2 against r²SCAN+rVV10": {"on_each_member's_sign": {"agree": 2, "disagree": 0}, "on_each_pair's_order": {"agree": 0, "disagree": 0, "too_close_to_tell": 1}, "mean_difference": -29.0, "mean_absolute_difference_as_percent_of_the_mean_size": 2.3, "mean_absolute_difference_in_changes_between_members_as_percent_of_their_mean_size": null}, "PBEsol against r²SCAN+rVV10": {"on_each_member's_sign": {"agree": 2, "disagree": 0}, "on_each_pair's_order": {"agree": 0, "disagree": 0, "too_close_to_tell": 1}, "mean_difference": -57.5, "mean_absolute_difference_as_percent_of_the_mean_size": 4.6, "mean_absolute_difference_in_changes_between_members_as_percent_of_their_mean_size": null}}}, {"quantity": "the harmonic wavenumber of the mean umbrella of CH₃ on M, after the step, in cm⁻¹", "methods_and_checks": ["Plane-wave PAW DFT on slabs in VASP 6.6.1, with each method's force constants at its own minimum, for the atoms around the named group alone. In the quantity's name, M stands for an added group's central atom, A for one of the face's own atoms other than C, N, O or a chalcogen, and Hal for a halogen. A mean is over r²SCAN+rVV10's modes of that motion, by our code's assignment, whatever their phase or intensity, so neither it nor a highest mode need be where a member's band peaks. The other methods' modes are matched to those. Anharmonicity, which these values lack, lowers a stretch of H by about 4%, or more if it's hydrogen-bonded. Against 31 measured bands of groups on semiconductors, r²SCAN+rVV10's wavenumbers (with anharmonicity for stretches of H, and otherwise harmonic) are a median 0.6% off, or 12 cm⁻¹, with 12 too high. 30 are within 6%, and the worst is 7% off. Of 23 differences of 20 cm⁻¹ or more between like bands, 23 have the right sign, and their median error is 30%. That passed our marks, which were a median of 2.5%, nine in ten within 6%, four signs in five, and differences to 50%."], "members": [{"member": "Ga(CH₃)₃(g) → Ga(CH₃)₂* + CH₃*", "note": "Here it's the mean umbrella of CH₃ on Ga.", "r²SCAN+rVV10": 1198.0, "rev-vdW-DF2": 1168.0, "PBEsol": 1148.0}, {"member": "SiH₃CH₃(g) → SiH₂CH₃* + H*", "note": "Here it's the mean umbrella of CH₃ on Si.", "r²SCAN+rVV10": 1262.0, "rev-vdW-DF2": 1234.0, "PBEsol": 1205.0}], "agreement": {"margin": 10.0, "all methods": {"on_each_member's_sign": {"agree": 2, "disagree": 0}, "on_each_pair's_order": {"agree": 1, "disagree": 0}}, "rev-vdW-DF2 against r²SCAN+rVV10": {"on_each_member's_sign": {"agree": 2, "disagree": 0}, "on_each_pair's_order": {"agree": 1, "disagree": 0}, "mean_difference": -29.0, "mean_absolute_difference_as_percent_of_the_mean_size": 2.4, "mean_absolute_difference_in_changes_between_members_as_percent_of_their_mean_size": 3.1}, "PBEsol against r²SCAN+rVV10": {"on_each_member's_sign": {"agree": 2, "disagree": 0}, "on_each_pair's_order": {"agree": 1, "disagree": 0}, "mean_difference": -53.5, "mean_absolute_difference_as_percent_of_the_mean_size": 4.3, "mean_absolute_difference_in_changes_between_members_as_percent_of_their_mean_size": 10.9}}}, {"quantity": "the harmonic wavenumber of the highest heavy-atom stretch of CH₃ on M, after the step, in cm⁻¹", "methods_and_checks": ["Plane-wave PAW DFT on slabs in VASP 6.6.1, with each method's force constants at its own minimum, for the atoms around the named group alone. In the quantity's name, M stands for an added group's central atom, A for one of the face's own atoms other than C, N, O or a chalcogen, and Hal for a halogen. A mean is over r²SCAN+rVV10's modes of that motion, by our code's assignment, whatever their phase or intensity, so neither it nor a highest mode need be where a member's band peaks. The other methods' modes are matched to those. Anharmonicity, which these values lack, lowers a stretch of H by about 4%, or more if it's hydrogen-bonded. Against 31 measured bands of groups on semiconductors, r²SCAN+rVV10's wavenumbers (with anharmonicity for stretches of H, and otherwise harmonic) are a median 0.6% off, or 12 cm⁻¹, with 12 too high. 30 are within 6%, and the worst is 7% off. Of 23 differences of 20 cm⁻¹ or more between like bands, 23 have the right sign, and their median error is 30%. That passed our marks, which were a median of 2.5%, nine in ten within 6%, four signs in five, and differences to 50%."], "members": [{"member": "Ga(CH₃)₃(g) → Ga(CH₃)₂* + CH₃*", "note": "Here it's the highest heavy-atom stretch of CH₃ on Ga.", "r²SCAN+rVV10": 565.0, "rev-vdW-DF2": 544.0, "PBEsol": 560.0}, {"member": "SiH₃CH₃(g) → SiH₂CH₃* + H*", "note": "Here it's the highest heavy-atom stretch of CH₃ on Si.", "r²SCAN+rVV10": 705.0, "rev-vdW-DF2": 683.0, "PBEsol": 689.0}], "agreement": {"margin": 10.0, "all methods": {"on_each_member's_sign": {"agree": 2, "disagree": 0}, "on_each_pair's_order": {"agree": 1, "disagree": 0}}, "rev-vdW-DF2 against r²SCAN+rVV10": {"on_each_member's_sign": {"agree": 2, "disagree": 0}, "on_each_pair's_order": {"agree": 1, "disagree": 0}, "mean_difference": -21.5, "mean_absolute_difference_as_percent_of_the_mean_size": 3.4, "mean_absolute_difference_in_changes_between_members_as_percent_of_their_mean_size": 0.7}, "PBEsol against r²SCAN+rVV10": {"on_each_member's_sign": {"agree": 2, "disagree": 0}, "on_each_pair's_order": {"agree": 1, "disagree": 0}, "mean_difference": -10.5, "mean_absolute_difference_as_percent_of_the_mean_size": 1.7, "mean_absolute_difference_in_changes_between_members_as_percent_of_their_mean_size": 7.9}}}, {"quantity": "the harmonic wavenumber of the mean M–H stretch of MH₃, after the step, in cm⁻¹", "methods_and_checks": ["Plane-wave PAW DFT on slabs in VASP 6.6.1, with each method's force constants at its own minimum, for the atoms around the named group alone. In the quantity's name, M stands for an added group's central atom, A for one of the face's own atoms other than C, N, O or a chalcogen, and Hal for a halogen. A mean is over r²SCAN+rVV10's modes of that motion, by our code's assignment, whatever their phase or intensity, so neither it nor a highest mode need be where a member's band peaks. The other methods' modes are matched to those. Anharmonicity, which these values lack, lowers a stretch of H by about 4%, or more if it's hydrogen-bonded. Against 31 measured bands of groups on semiconductors, r²SCAN+rVV10's wavenumbers (with anharmonicity for stretches of H, and otherwise harmonic) are a median 0.6% off, or 12 cm⁻¹, with 12 too high. 30 are within 6%, and the worst is 7% off. Of 23 differences of 20 cm⁻¹ or more between like bands, 23 have the right sign, and their median error is 30%. That passed our marks, which were a median of 2.5%, nine in ten within 6%, four signs in five, and differences to 50%."], "members": [{"member": "GeH₄(g) → GeH₃* + H*", "note": "Here it's the mean Ge–H stretch of GeH₃ on Si.", "r²SCAN+rVV10": 2136.0, "rev-vdW-DF2": 2057.0, "PBEsol": 2074.0}, {"member": "Ge₂H₆(g) → Ge₂H₅* + H*", "note": "Here it's the mean Ge–H stretch of GeH₃ on Ge.", "r²SCAN+rVV10": 2143.0, "rev-vdW-DF2": 2065.0, "PBEsol": 2087.0}, {"member": "SiH₃CH₃(g) → SiH₃* + CH₃*", "note": "Here it's the mean Si–H stretch of SiH₃ on Si.", "r²SCAN+rVV10": 2210.0, "rev-vdW-DF2": 2142.0, "PBEsol": 2137.0}, {"member": "SiH₃Cl(g) → SiH₃* + Cl*", "note": "Here it's the mean Si–H stretch of SiH₃ on Si.", "r²SCAN+rVV10": 2220.0, "rev-vdW-DF2": 2150.0, "PBEsol": 2145.0}, {"member": "SiH₄(g) → SiH₃* + H*", "note": "Here it's the mean Si–H stretch of SiH₃ on Si.", "r²SCAN+rVV10": 2212.0, "rev-vdW-DF2": 2142.0, "PBEsol": 2138.0}, {"member": "Si₂H₆(g) → Si₂H₅* + H*", "note": "Here it's the mean Si–H stretch of SiH₃ on Si.", "r²SCAN+rVV10": 2211.0, "rev-vdW-DF2": 2141.0, "PBEsol": 2141.0}, {"member": "SnH₄(g) → SnH₃* + H*", "note": "Here it's the mean Sn–H stretch of SnH₃ on Si.", "r²SCAN+rVV10": 1905.0, "rev-vdW-DF2": 1832.0, "PBEsol": 1858.0}], "agreement": {"margin": 10.0, "all methods": {"on_each_member's_sign": {"agree": 7, "disagree": 0}, "on_each_pair's_order": {"agree": 14, "disagree": 0, "too_close_to_tell": 7}}, "rev-vdW-DF2 against r²SCAN+rVV10": {"on_each_member's_sign": {"agree": 7, "disagree": 0}, "on_each_pair's_order": {"agree": 14, "disagree": 0, "too_close_to_tell": 7}, "mean_difference": -72.6, "mean_absolute_difference_as_percent_of_the_mean_size": 3.4, "mean_absolute_difference_in_changes_between_members_as_percent_of_their_mean_size": 4.5}, "PBEsol against r²SCAN+rVV10": {"on_each_member's_sign": {"agree": 7, "disagree": 0}, "on_each_pair's_order": {"agree": 14, "disagree": 0, "too_close_to_tell": 7}, "mean_difference": -65.3, "mean_absolute_difference_as_percent_of_the_mean_size": 3.0, "mean_absolute_difference_in_changes_between_members_as_percent_of_their_mean_size": 11.2}}}, {"quantity": "the harmonic wavenumber of the mean A–H stretch of AH, after the step, in cm⁻¹", "methods_and_checks": ["Plane-wave PAW DFT on slabs in VASP 6.6.1, with each method's force constants at its own minimum, for the atoms around the named group alone. In the quantity's name, M stands for an added group's central atom, A for one of the face's own atoms other than C, N, O or a chalcogen, and Hal for a halogen. A mean is over r²SCAN+rVV10's modes of that motion, by our code's assignment, whatever their phase or intensity, so neither it nor a highest mode need be where a member's band peaks. The other methods' modes are matched to those. Anharmonicity, which these values lack, lowers a stretch of H by about 4%, or more if it's hydrogen-bonded. Against 31 measured bands of groups on semiconductors, r²SCAN+rVV10's wavenumbers (with anharmonicity for stretches of H, and otherwise harmonic) are a median 0.6% off, or 12 cm⁻¹, with 12 too high. 30 are within 6%, and the worst is 7% off. Of 23 differences of 20 cm⁻¹ or more between like bands, 23 have the right sign, and their median error is 30%. That passed our marks, which were a median of 2.5%, nine in ten within 6%, four signs in five, and differences to 50%."], "members": [{"member": "GeH₄(g) → GeH₃* + H*", "note": "Here it's the mean Si–H stretch of SiH on three Si.", "r²SCAN+rVV10": 2143.0, "rev-vdW-DF2": 2066.0, "PBEsol": 2079.0}, {"member": "Ge₂H₆(g) → Ge₂H₅* + H*", "note": "Here it's the mean Si–H stretch of SiH on three Si.", "r²SCAN+rVV10": 2139.0, "rev-vdW-DF2": 2062.0, "PBEsol": 2076.0}, {"member": "NH₃(g) → NH₂* + H*", "note": "Here it's the mean Si–H stretch of SiH on three Si.", "r²SCAN+rVV10": 2145.0, "rev-vdW-DF2": 2071.0, "PBEsol": 2081.0}, {"member": "SiH₄(g) → SiH₃* + H*", "note": "Here it's the mean Si–H stretch of SiH on three Si.", "r²SCAN+rVV10": 2140.0, "rev-vdW-DF2": 2064.0, "PBEsol": 2077.0}, {"member": "Si₂H₆(g) → Si₂H₅* + H*", "note": "Here it's the mean Si–H stretch of SiH on three Si.", "r²SCAN+rVV10": 2141.0, "rev-vdW-DF2": 2064.0, "PBEsol": 2078.0}], "agreement": {"margin": 10.0, "all methods": {"on_each_member's_sign": {"agree": 5, "disagree": 0}, "on_each_pair's_order": {"agree": 0, "disagree": 0, "too_close_to_tell": 10}}, "rev-vdW-DF2 against r²SCAN+rVV10": {"on_each_member's_sign": {"agree": 5, "disagree": 0}, "on_each_pair's_order": {"agree": 0, "disagree": 0, "too_close_to_tell": 10}, "mean_difference": -76.2, "mean_absolute_difference_as_percent_of_the_mean_size": 3.6, "mean_absolute_difference_in_changes_between_members_as_percent_of_their_mean_size": null}, "PBEsol against r²SCAN+rVV10": {"on_each_member's_sign": {"agree": 5, "disagree": 0}, "on_each_pair's_order": {"agree": 0, "disagree": 0, "too_close_to_tell": 10}, "mean_difference": -63.4, "mean_absolute_difference_as_percent_of_the_mean_size": 3.0, "mean_absolute_difference_in_changes_between_members_as_percent_of_their_mean_size": null}}}, {"quantity": "the harmonic wavenumber of the mean umbrella of MH₃, after the step, in cm⁻¹", "methods_and_checks": ["Plane-wave PAW DFT on slabs in VASP 6.6.1, with each method's force constants at its own minimum, for the atoms around the named group alone. In the quantity's name, M stands for an added group's central atom, A for one of the face's own atoms other than C, N, O or a chalcogen, and Hal for a halogen. A mean is over r²SCAN+rVV10's modes of that motion, by our code's assignment, whatever their phase or intensity, so neither it nor a highest mode need be where a member's band peaks. The other methods' modes are matched to those. Anharmonicity, which these values lack, lowers a stretch of H by about 4%, or more if it's hydrogen-bonded. Against 31 measured bands of groups on semiconductors, r²SCAN+rVV10's wavenumbers (with anharmonicity for stretches of H, and otherwise harmonic) are a median 0.6% off, or 12 cm⁻¹, with 12 too high. 30 are within 6%, and the worst is 7% off. Of 23 differences of 20 cm⁻¹ or more between like bands, 23 have the right sign, and their median error is 30%. That passed our marks, which were a median of 2.5%, nine in ten within 6%, four signs in five, and differences to 50%."], "members": [{"member": "GeH₄(g) → GeH₃* + H*", "note": "Here it's the mean umbrella of GeH₃ on Si.", "r²SCAN+rVV10": 785.0, "rev-vdW-DF2": 757.0, "PBEsol": 739.0}, {"member": "Ge₂H₆(g) → Ge₂H₅* + H*", "note": "Here it's the mean umbrella of GeH₃ on Ge.", "r²SCAN+rVV10": 783.0, "rev-vdW-DF2": 758.0, "PBEsol": 746.0}, {"member": "SiH₃CH₃(g) → SiH₃* + CH₃*", "note": "Here it's the mean umbrella of SiH₃ on Si.", "r²SCAN+rVV10": 866.0, "rev-vdW-DF2": 838.0, "PBEsol": 805.0}, {"member": "SiH₃Cl(g) → SiH₃* + Cl*", "note": "Here it's the mean umbrella of SiH₃ on Si.", "r²SCAN+rVV10": 861.0, "rev-vdW-DF2": 833.0, "PBEsol": 800.0}, {"member": "SiH₄(g) → SiH₃* + H*", "note": "Here it's the mean umbrella of SiH₃ on Si.", "r²SCAN+rVV10": 865.0, "rev-vdW-DF2": 837.0, "PBEsol": 806.0}, {"member": "Si₂H₆(g) → Si₂H₅* + H*", "note": "Here it's the mean umbrella of SiH₃ on Si.", "r²SCAN+rVV10": 866.0, "rev-vdW-DF2": 839.0, "PBEsol": 811.0}, {"member": "SnH₄(g) → SnH₃* + H*", "note": "Here it's the mean umbrella of SnH₃ on Si.", "r²SCAN+rVV10": 667.0, "rev-vdW-DF2": 640.0, "PBEsol": 628.0}], "agreement": {"margin": 10.0, "all methods": {"on_each_member's_sign": {"agree": 7, "disagree": 0}, "on_each_pair's_order": {"agree": 14, "disagree": 0, "too_close_to_tell": 7}}, "rev-vdW-DF2 against r²SCAN+rVV10": {"on_each_member's_sign": {"agree": 7, "disagree": 0}, "on_each_pair's_order": {"agree": 14, "disagree": 0, "too_close_to_tell": 7}, "mean_difference": -27.3, "mean_absolute_difference_as_percent_of_the_mean_size": 3.4, "mean_absolute_difference_in_changes_between_members_as_percent_of_their_mean_size": 1.4}, "PBEsol against r²SCAN+rVV10": {"on_each_member's_sign": {"agree": 7, "disagree": 0}, "on_each_pair's_order": {"agree": 14, "disagree": 0, "too_close_to_tell": 7}, "mean_difference": -51.1, "mean_absolute_difference_as_percent_of_the_mean_size": 6.3, "mean_absolute_difference_in_changes_between_members_as_percent_of_their_mean_size": 15.3}}}, {"quantity": "the harmonic wavenumber of the mean M–H stretch of MH, after the step, in cm⁻¹", "methods_and_checks": ["Plane-wave PAW DFT on slabs in VASP 6.6.1, with each method's force constants at its own minimum, for the atoms around the named group alone. In the quantity's name, M stands for an added group's central atom, A for one of the face's own atoms other than C, N, O or a chalcogen, and Hal for a halogen. A mean is over r²SCAN+rVV10's modes of that motion, by our code's assignment, whatever their phase or intensity, so neither it nor a highest mode need be where a member's band peaks. The other methods' modes are matched to those. Anharmonicity, which these values lack, lowers a stretch of H by about 4%, or more if it's hydrogen-bonded. Against 31 measured bands of groups on semiconductors, r²SCAN+rVV10's wavenumbers (with anharmonicity for stretches of H, and otherwise harmonic) are a median 0.6% off, or 12 cm⁻¹, with 12 too high. 30 are within 6%, and the worst is 7% off. Of 23 differences of 20 cm⁻¹ or more between like bands, 23 have the right sign, and their median error is 30%. That passed our marks, which were a median of 2.5%, nine in ten within 6%, four signs in five, and differences to 50%."], "members": [{"member": "SiHCl₃(g) → SiHCl₂* + Cl*", "note": "Here it's the mean Si–H stretch of SiH on two Cl and Si.", "r²SCAN+rVV10": 2257.0, "rev-vdW-DF2": 2180.0, "PBEsol": 2168.0}, {"member": "SiH₂Cl₂(g) → SiHCl₂* + H*", "note": "Here it's the mean Si–H stretch of SiH on two Cl and Si.", "r²SCAN+rVV10": 2251.0, "rev-vdW-DF2": 2175.0, "PBEsol": 2165.0}], "agreement": {"margin": 10.0, "all methods": {"on_each_member's_sign": {"agree": 2, "disagree": 0}, "on_each_pair's_order": {"agree": 0, "disagree": 0, "too_close_to_tell": 1}}, "rev-vdW-DF2 against r²SCAN+rVV10": {"on_each_member's_sign": {"agree": 2, "disagree": 0}, "on_each_pair's_order": {"agree": 0, "disagree": 0, "too_close_to_tell": 1}, "mean_difference": -76.5, "mean_absolute_difference_as_percent_of_the_mean_size": 3.4, "mean_absolute_difference_in_changes_between_members_as_percent_of_their_mean_size": null}, "PBEsol against r²SCAN+rVV10": {"on_each_member's_sign": {"agree": 2, "disagree": 0}, "on_each_pair's_order": {"agree": 0, "disagree": 0, "too_close_to_tell": 1}, "mean_difference": -87.5, "mean_absolute_difference_as_percent_of_the_mean_size": 3.9, "mean_absolute_difference_in_changes_between_members_as_percent_of_their_mean_size": null}}}, {"quantity": "the harmonic wavenumber of the highest heavy-atom stretch of MH₃, after the step, in cm⁻¹", "methods_and_checks": ["Plane-wave PAW DFT on slabs in VASP 6.6.1, with each method's force constants at its own minimum, for the atoms around the named group alone. In the quantity's name, M stands for an added group's central atom, A for one of the face's own atoms other than C, N, O or a chalcogen, and Hal for a halogen. A mean is over r²SCAN+rVV10's modes of that motion, by our code's assignment, whatever their phase or intensity, so neither it nor a highest mode need be where a member's band peaks. The other methods' modes are matched to those. Anharmonicity, which these values lack, lowers a stretch of H by about 4%, or more if it's hydrogen-bonded. Against 31 measured bands of groups on semiconductors, r²SCAN+rVV10's wavenumbers (with anharmonicity for stretches of H, and otherwise harmonic) are a median 0.6% off, or 12 cm⁻¹, with 12 too high. 30 are within 6%, and the worst is 7% off. Of 23 differences of 20 cm⁻¹ or more between like bands, 23 have the right sign, and their median error is 30%. That passed our marks, which were a median of 2.5%, nine in ten within 6%, four signs in five, and differences to 50%."], "members": [{"member": "SiH₃CH₃(g) → SiH₃* + CH₃*", "note": "Here it's the highest heavy-atom stretch of SiH₃ on Si.", "r²SCAN+rVV10": 454.0, "rev-vdW-DF2": 438.0, "PBEsol": 444.0}, {"member": "SiH₄(g) → SiH₃* + H*", "note": "Here it's the highest heavy-atom stretch of SiH₃ on Si.", "r²SCAN+rVV10": 452.0, "rev-vdW-DF2": 438.0, "PBEsol": 443.0}], "agreement": {"margin": 10.0, "all methods": {"on_each_member's_sign": {"agree": 2, "disagree": 0}, "on_each_pair's_order": {"agree": 0, "disagree": 0, "too_close_to_tell": 1}}, "rev-vdW-DF2 against r²SCAN+rVV10": {"on_each_member's_sign": {"agree": 2, "disagree": 0}, "on_each_pair's_order": {"agree": 0, "disagree": 0, "too_close_to_tell": 1}, "mean_difference": -15.0, "mean_absolute_difference_as_percent_of_the_mean_size": 3.3, "mean_absolute_difference_in_changes_between_members_as_percent_of_their_mean_size": null}, "PBEsol against r²SCAN+rVV10": {"on_each_member's_sign": {"agree": 2, "disagree": 0}, "on_each_pair's_order": {"agree": 0, "disagree": 0, "too_close_to_tell": 1}, "mean_difference": -9.5, "mean_absolute_difference_as_percent_of_the_mean_size": 2.1, "mean_absolute_difference_in_changes_between_members_as_percent_of_their_mean_size": null}}}]}